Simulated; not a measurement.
{"formula": "Na4ICl3", "space_group": "P2/c", "property": "orbital make-up of the electronic states", "method": {"name": "r²SCAN+rVV10, with Löwdin's projections of the states", "program": "our DFT code", "known_error": "In our tests on 61 crystals, our DFT code and VASP agreed within 0.05 eV on a centre and 1 point on a share nine times in ten, but another choice of orbitals often changes a share by 10 to 60% of itself, and typically moves a centre by 0.1 eV, or by 0.3 for an early metal's d and 0.7 for a metal's p."}, "notes": ["Our DFT code projects the states on free atoms' orbitals, made orthogonal by Löwdin's method, and our own script averages over energy, so counts and shares are approximate.", "A shell's centre is the mean energy of the middle 80% of its filled states, over all its element's atoms, and its marks are the means around their 10% and 90% points. Its count includes its share of the bonds, so a formally empty shell has one too.", "Energies are from the valence-band top, and states are counted down to −17 eV. A shell may have gaps between its marks, so its centre is a mean and needn't be a level. Weight in a distant band can pull a mark far out, and the centre too.", "The shares of the highest filled and the lowest empty state are means over any states that are degenerate with them. Those within 0.3 eV can differ, since a flatter band nearby can outweigh that state.", "These states are calculated without spin–orbit coupling, which would split I 5p.", "The remaining notes are on the crystal's structure and ground state.", "The gap of a halide in r²SCAN+rVV10 is typically 25 to 35% too narrow, by our tests.", "With spin–orbit coupling a gap in r²SCAN+rVV10 is usually too narrow, so it needn't be nearer the real one than the gap without."], "caution": "Some of these results are doubtful; see the notes after them.", "values": {"filled_shells": {"I 5p": {"electrons_per_atom": 5.7, "centre_eV": -0.8, "lower_mark_eV": -2.2, "upper_mark_eV": -0.2}, "Cl 3p": {"electrons_per_atom": 5.8, "centre_eV": -2.03, "lower_mark_eV": -2.7, "upper_mark_eV": -1.4}}, "shares_within_0.3_eV_of_the_valence_band_top_percent": {"I 5p": 91, "Cl 3p": 8, "the rest": 2}, "shares_within_0.3_eV_of_the_conduction_band_bottom_percent": {"Cl 3p": 2, "I 5p": 1, "the rest": 97}, "shares_of_the_highest_filled_state_percent": {"I 5p": 90, "Cl 3p": 9, "the rest": 1}, "shares_of_the_lowest_empty_state_percent": {"the rest": 100}}, "structure": {"cell": {"a": 7.084, "b": 8.23, "c": 7.121, "beta": 109.66}, "sites": [["Na", "4g", 0.2529, 0.1102, 0.0167], ["Na", "4g", 0.2763, 0.3589, 0.4956], ["I", "2e", 0, 0.6276, 0.25], ["Cl", "2e", 0, 0.1198, 0.25], ["Cl", "2f", 0.5, 0.3669, 0.25], ["Cl", "2f", 0.5, 0.8795, 0.25]], "relaxed_in": "r²SCAN+rVV10", "starting_structure": "a calculated one from the Alexandria database"}, "ground_state": {"method": "r²SCAN+rVV10", "program": "our DFT code", "energy_above_hull_meV_per_atom": 32, "magnetic_order": "none"}, "notes_on_the_results": {"notes": ["The rest of the states lies in shells that aren't named, such as most elements' outer s, or in no orbital, as between the atoms. At the conduction-band bottom it is so large that the named shells are a poor description. Most metals' empty p shells aren't projected on, so their neighbours' counts and shares take in part of that weight."]}, "run_times": {"this_property": ["Our DFT code, r²SCAN+rVV10 single point with density of states (16 atoms, 48 k-points, 567-point k-mesh for the density of states): 35 s on 16 vCPUs (AMD EPYC)."]}}